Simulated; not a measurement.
{"formula": "Sc2RuIn3", "space_group": "P6_3/mmc", "property": "magnetic ground state among collinear orders", "method": {"name": "r²SCAN", "program": "dft", "known_error": "On metals with no moment on V to Ni or in an f shell in our tests, it told rightly whether a magnet has a net moment or is an antiferromagnet in 4 of 7, gave moments to 7 of 18 that have no magnetic order, and made weak magnets' moments several times too large. Its competing phases and elements may have used any of our builds. Put on one zero, their energies agreed within 0.13 meV per atom in nine of ten, but about one magnetic run in fifty ended in another state."}, "notes": ["The moments are spins alone, and a site's is that within a sphere whose radius is about 0.4 of its atom's shortest bond.", "The polarisation is averaged over about 0.1 eV."], "caution": "Some of these results are doubtful; see the notes after them.", "values": {"magnetic_order": "ferromagnetic", "kind_of_order_is_decided_in_this_method": false, "net_moment_μB_per_formula_unit": 0.65, "magnetisation_T": 0.061, "site_moments_μB": {"Sc": 0.24, "Ru": -0.11}, "spin_polarisation_at_fermi_level_percent": 22, "list_of_orders": [{"order": "parallel spins", "energy_meV_per_magnetic_atom": 0}, {"order": "spins opposed in 2/3 of the Sc–Sc pairs at 3.41 Å", "energy_meV_per_magnetic_atom": 2.9}, {"order": "spins opposed in all of the Sc–Sc pairs at 3.41 Å", "energy_meV_per_magnetic_atom": 4.9}, {"order": "spins opposed in 1/3 of the Sc–Sc pairs at 3.41 Å", "energy_meV_per_magnetic_atom": 6.5}]}, "structure": {"cell": {"a": 5.681, "c": 8.868}, "sites": [["Sc", "4f", "1/3", "2/3", 0.0523], ["Ru", "2a", 0, 0, 0], ["In", "6h", 0.833, 0.666, 0.25]], "relaxed_in": "r²SCAN", "starting_structure": "a calculated one from the Alexandria database"}, "ground_state": {"method": "r²SCAN", "program": "dft", "energy_above_hull_meV_per_atom": 131}, "notes_on_the_results": {"notes": ["By their coarse meshes of k-points, the list's energies can be several meV off.", "The magnetic order is undecided, since the lowest states are too close to rank with confidence. One of them has opposed spins and no net moment, and the values are for another. DFT often gives a metal weak moments that the real one lacks, so this one's may not be real.", "This is the lowest state found from ten collinear starts. The list's distances and energies, per Sc, are from rougher runs with fewer k-points, on the structure relaxed from parallel spins. With the full k-points, and relaxed only where that promised a gain, the best other state lies 3.4 meV per Sc higher. The list leaves out the state without moments, which lies at +20."]}}